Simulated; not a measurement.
{"material": "amorphous Si₈₁Al₁₂Zr₇ oxynitride with 66% N", "nominal_atomic_percent": {"Al": 4.88, "N": 39.16, "O": 20.17, "Si": 32.94, "Zr": 2.85}, "how_its_cells_were_made": "The learned potential PET-MAD-S 1.6 cooled 6 melts of about 101 atoms (starting temperature 3700 to 4100 K) at 82 to 90 K/ps, with its pressure corrected to DFT's, to 45% of their starting temperature, and then to 300 K in a few ps. VASP, in r²SCAN+rVV10 without spin, then relaxed each glass's atoms and volume at 0 K. Springs kept the hot anions from pairing. So fast a quench leaves more disorder than a real glass has, and the composition may really crystallise or unmix.", "cell": "Number 3 of 6. One cell's values scatter about the glass's.", "atoms_in_the_cell": {"Al": 5, "N": 39, "O": 21, "Si": 33, "Zr": 3}, "structure": {"method": "A learned potential's quench, last relaxed in r²SCAN+rVV10 by our DFT code.", "cubic_cell_side_angstrom": 10.534, "positions_angstrom": {"Al": [[0.28, 5.43, 6.86], [1.58, 10.34, 5.22], [4.73, 6.64, 1.74], [3.13, 3.38, 2.14], [6.42, 1.85, 6.55]], "N": [[9.02, 9.82, 5.37], [4.75, 8.13, 2.82], [2.35, 2.61, 8.27], [9.79, 8.32, 10.48], [4.57, 2.13, 2.32], [4.33, 5.12, 7.09], [6.88, 3.26, 3.42], [7.3, 8.27, 1.39], [4.52, 4.1, 4.02], [0.54, 0.5, 3.87], [6.23, 9.36, 9.35], [5.6, 4.81, 9.81], [10.06, 2.0, 1.77], [7.01, 5.46, 7.61], [8.0, 2.62, 6.0], [8.47, 3.26, 8.66], [1.9, 7.81, 3.86], [2.26, 1.41, 5.86], [6.44, 9.32, 6.56], [9.77, 6.11, 8.44], [1.56, 3.36, 3.36], [3.89, 0.3, 0.19], [4.29, 0.17, 7.49], [1.82, 6.52, 6.86], [3.28, 3.2, 0.02], [3.4, 5.37, 1.34], [1.0, 10.31, 0.63], [8.37, 1.32, 3.69], [1.6, 7.47, 0.99], [3.11, 6.05, 9.42], [6.33, 1.84, 0.06], [3.65, 9.63, 5.17], [5.17, 1.61, 5.22], [10.29, 1.14, 7.22], [5.73, 2.86, 8.01], [6.29, 5.55, 5.01], [8.9, 9.05, 7.98], [4.17, 7.9, 7.57], [7.5, 0.99, 7.96]], "O": [[9.0, 5.08, 6.36], [0.57, 2.19, 9.91], [7.66, 7.13, 9.57], [9.9, 7.82, 2.63], [0.74, 5.58, 4.94], [6.97, 9.05, 3.95], [0.86, 9.36, 6.45], [6.1, 0.01, 1.99], [1.98, 8.76, 9.29], [8.12, 7.34, 5.64], [6.11, 5.69, 2.18], [0.59, 5.63, 2.49], [1.1, 4.7, 10.35], [8.94, 0.68, 10.46], [5.08, 7.57, 0.19], [3.59, 6.33, 4.88], [2.12, 1.68, 1.82], [8.99, 10.0, 2.32], [9.47, 3.92, 3.96], [2.88, 9.93, 2.59], [0.49, 3.64, 6.84]], "Si": [[6.22, 8.97, 2.56], [9.13, 7.6, 9.02], [1.24, 2.2, 7.01], [6.12, 4.79, 3.48], [3.4, 8.79, 3.61], [6.63, 8.07, 10.36], [7.62, 8.86, 5.4], [9.95, 9.94, 6.85], [7.27, 9.79, 8.08], [4.08, 4.76, 10.33], [2.07, 5.97, 0.27], [7.56, 5.89, 6.06], [5.63, 4.64, 8.16], [8.56, 4.92, 8.1], [0.82, 1.9, 2.88], [4.62, 5.18, 5.4], [0.88, 7.23, 2.55], [5.18, 1.11, 1.11], [7.02, 2.31, 9.12], [0.93, 8.73, 10.51], [4.7, 9.19, 6.63], [8.99, 8.56, 1.49], [10.44, 1.12, 0.36], [8.86, 2.08, 7.37], [1.74, 3.27, 9.76], [2.02, 6.66, 5.19], [9.43, 0.06, 3.89], [5.26, 2.54, 3.8], [3.27, 6.4, 7.73], [2.52, 0.22, 1.26], [3.82, 0.83, 5.9], [8.28, 2.83, 4.36], [0.42, 4.53, 3.68]], "Zr": [[8.06, 1.41, 1.66], [4.02, 8.83, 9.39], [4.08, 1.78, 8.97]]}}, "density": {"method": "The volume that VASP's r²SCAN+rVV10 gave after the learned potential's quench.", "known_error": "It was 4% from the measured density (root mean square) in 45 oxide glasses and dense films.", "g_per_cm3": 3.15}, "thermal_conductivity": {"method": "Calculated by the harmonic theory of Allen and Feldman, in r²SCAN+rVV10 without spin, by our plane-wave PAW DFT code. That relaxed the cell's atoms again at its volume, to 0.003 eV/Å, and found its force constants by perturbation theory, at 500 eV and Γ. They were interpolated to 4×4×4 wavevectors, with the long-ranged forces of the Born charges. A mode's diffusivity sums its couplings to the others by the heat flux, and we gave that sum's delta function a Gaussian's standard deviation of 1.7 meV, which is four spacings of the lower half of the modes. The modes have Bose–Einstein statistics, and the structure is frozen at every temperature. Anharmonicity, the long free paths of sound waves, any electrons' heat and a film's interfaces are left out.", "known_error": "It usually reads low, and it failed its check on films. For about 55 bulk oxide glasses at room temperature, it gave a median 0.8 of the measured value, and 0.65 to 1.1 for eight in ten. About a quarter of those were measured as diffusivities, which we multiplied by our own heat capacities. For 19 oxide and nitride films the median was 0.8 too, but that range was 0.5 to 1.6, and it predicted the changes between one laboratory's films no better than assuming none. In–Zn and In–Ga–Zn oxides read 0.45 to 0.75, and no oxide of Hf or Zr could be checked. Other temperatures are nearly unchecked, and the cold values can be much lower still, as Si₃N₄'s was at 100 K.", "at_300_k_w_per_m_k": 1.11, "along_x_y_and_z_at_300_k_w_per_m_k": [1.15, 1.14, 1.04], "by_temperature_w_per_m_k": {"100 K": 0.427, "150 K": 0.671, "200 K": 0.859, "250 K": 1.0, "300 K": 1.11, "400 K": 1.25, "500 K": 1.34, "600 K": 1.4}}, "dielectric_response": {"method": "Perturbation theory in r²SCAN+rVV10 by our DFT code, on a shifted 2×2×2 mesh, with the ions' part from the harmonic modes at Γ. One soft mode can dominate that part in a cell.", "known_error": "These weren't themselves checked against measurements. In 356 oxide cells both constants were a median 2% above those of a method in VASP, whose static constant erred by about 25% against measured oxides. That one was 1.6 to 1.8 times too high for five of nine films with much La or Zr, and only 0.4 to 0.6 of the four highest measured constants, those of Nb₂O₅, SrTa₂O₆, LaLuO₃ and a bismuth borate.", "electronic_dielectric_constant": 3.75, "static_dielectric_constant": 9.85, "mean_born_charges_e": {"Al": 2.92, "N": -2.37, "O": -2.01, "Si": 3.24, "Zr": 4.36}}, "run_times": ["r²SCAN+rVV10 relaxation, perturbation theory with a field and Allen–Feldman sums in our DFT code (101 atoms): 397 s on 16 vCPUs (AMD EPYC)."]}